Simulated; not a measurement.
{"formula": "InGa2Te3", "space_group": "C2/m", "property": "dielectric response", "method": {"name": "r²SCAN perturbation theory for the field, and r²SCAN+rVV10 finite displacements for the vibrations, at 0 K", "program": "dft", "known_error": "In our tests against measurements, in r²SCAN, electronic permittivities of main-group and closed-shell compounds were typically 4% too high (65 crystals), and static ones under 20 were 4% off (85, mostly measured at room temperature)."}, "notes": ["In our tests on crystals that have gaps under 1.5 eV and no Pb or Bi, the electronic permittivity was up to 40% off.", "The indices and the reflectance, at normal incidence, hold well below the gap and above the vibrations, and the polarisability is by Clausius and Mossotti's relation. A single permittivity is a mean over directions, and the single index and the reflectance follow from the mean electronic permittivity. The principal indices are listed lowest first, and the birefringence is their spread.", "Tensors have x along a and y in the plane of a and b, and a Born tensor is that of the atom at its site's listed position, with a row for each direction of the field. An element's sites are numbered in the structure's order.", "The listed frequencies are harmonic, at Γ and transverse, with each degenerate set given once. Stability away from Γ wasn't calculated.", "The values leave out spin–orbit coupling.", "The remaining notes are on the crystal's structure and ground state.", "The gap in r²SCAN+rVV10 is typically 20 to 30% too narrow, by our tests."], "caution": "Some of these results are doubtful; see the notes after them.", "values": {"static_permittivity": 11.1, "electronic_permittivity": 8.81, "ionic_permittivity": 2.3, "refractive_index": 2.97, "principal_refractive_indices": [2.767, 3.053, 3.076], "birefringence": 0.309, "reflectance_below_the_gap": 0.246, "electronic_polarisability_Å3_per_formula_unit": 33.3, "static_permittivity_tensor": [[9.2, 0, 1.9], [0, 12.5, 0], [1.9, 0, 11.7]], "electronic_permittivity_tensor": [[8.13, 0, 0.79], [0, 9.32, 0], [0.79, 0, 8.98]], "born_charges_e": [{"site": "In", "mean": 1.94, "tensor": [[1.14, 0, 0.72], [0, 2.33, 0], [0.41, 0, 2.35]]}, {"site": "Ga1", "mean": 1.73, "tensor": [[1.26, 0, 0.58], [0, 2.32, 0], [0.72, 0, 1.61]]}, {"site": "Ga2", "mean": 1.7, "tensor": [[1.11, 0, 0.36], [0, 2.18, 0], [0.43, 0, 1.81]]}, {"site": "Te1", "mean": -1.84, "tensor": [[-1.37, 0, -0.48], [0, -2.22, 0], [-1.08, 0, -1.94]]}, {"site": "Te2", "mean": -1.68, "tensor": [[-0.95, 0, -0.43], [0, -2.38, 0], [-0.38, 0, -1.72]]}, {"site": "Te3", "mean": -1.85, "tensor": [[-1.18, 0, -0.74], [0, -2.23, 0], [-0.1, 0, -2.12]]}], "infrared_active_frequencies_cm-1": [38, 49, 59, 81, 90, 109, 137, 141, 145, 164, 170, 171, 195, 204, 241], "permittivity_that_each_adds": [0.03, 0.01, 0.01, 0.05, 0.02, 0.03, 0.54, 0.26, 0.11, 0.35, 0.42, 0.3, 0.09, 0.07, 0.02], "other_optical_frequencies_cm-1": [34, 36, 47, 50, 63, 64, 67, 106, 113, 138, 141, 158, 161, 171, 191, 209, 245, 267], "highest_polar_longitudinal_frequency_cm-1": 242}, "structure": {"cell": {"a": 17.896, "b": 4.152, "c": 10.808, "beta": 105.94}, "sites": [["In", "4i", 0.1398, 0, 0.4216], ["Ga", "4i", 0.243, 0, 0.2928], ["Ga", "4i", 0.4387, 0, 0.9159], ["Te", "4i", 0.1509, 0, 0.0534], ["Te", "4i", 0.1604, 0, 0.6903], ["Te", "4i", 0.4665, 0, 0.6842]], "relaxed_in": "r²SCAN+rVV10", "starting_structure": "a calculated one, made by putting other elements into a structure from the Materials Project or the Crystallography Open Database and relaxing it with the learned potential PET-OMat"}, "ground_state": {"method": "r²SCAN+rVV10", "program": "dft", "energy_above_hull_meV_per_atom": 18, "magnetic_order": "none"}, "notes_on_the_results": {"notes": ["Light that passes straight through the layers has indices of 3.053 and 3.076, which differ by 0.023. The least direct gap is only 1.27 eV in r²SCAN+rVV10, whose gaps are usually too narrow, so the electronic permittivity and the figures that grow with it may be too large. In our tests r²SCAN's ε∞ was 7% above measurement in GaAs, but 29% in Cu₂O, whose band edge has d states.", "For a field straight across the layers the static permittivity is 8.18. Of the 2.30 that the ions add to the mean permittivity, 0.54 comes from the vibration at 137 cm⁻¹ (kinetic energy 50% Te and 46% Ga), 0.42 from that at 170 cm⁻¹ (64% Ga and 36% Te) and 0.35 from that at 164 cm⁻¹ (64% Ga and 36% Te). The polar vibrations' mean frequency, weighted by what each adds and taken over inverse squares, is 153 cm⁻¹. That leaves out those under 90 cm⁻¹, which together add only 0.10.", "The lowest optical vibration's kinetic energy is 54% Te, 28% In and 17% Ga, and the highest one's 95% Ga.", "The structure's symmetry forbids piezoelectricity."]}, "run_times": {"this_property": ["r²SCAN+rVV10 finite-difference Γ-point phonons with their ground state (12 atoms, 60 k-points): 1.8 min on 16 vCPUs (AMD EPYC).", "r²SCAN DFPT permittivity and Born charges with their ground state (12 atoms, 60 k-points, further k-points of its own for the field's response): 93 s on 16 vCPUs (AMD EPYC).", "Together these used 53 vCPU-minutes."]}}